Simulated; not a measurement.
{"formula": "MnTeSe4", "space_group": "C2/m", "property": "magnetic ground state among collinear orders", "method": {"name": "r²SCAN+rVV10", "program": "dft", "known_error": "On metals of V to Ni other than oxides and halides in our tests, it told rightly whether a magnet has a net moment or is an antiferromagnet in 82 of 96, made strong magnets' net moments 14% too large on average, and gave moments to 13 of 22 that have no magnetic order. Its competing phases and elements may have used any of our builds. Put on one zero, their energies agreed within 0.13 meV per atom in nine of ten, but about one magnetic run in fifty ended in another state."}, "notes": ["The moments are spins alone, and a site's is that within a sphere whose radius is about 0.4 of its atom's shortest bond.", "A label such as Se1 counts that element's sites, in the structure's order.", "The values with spin–orbit coupling rest on a further run, with no atom moved and the spins started along c. All the others leave it out.", "The polarisation is averaged over about 0.1 eV.", "Moments that are too large can reverse the polarisation's sign, as they do in iron.", "In our tests, without rVV10, r²SCAN made most magnetic metals' net moments too large, a few by over half. A weak moment can be several times too large, and even a large one may not be real.", "Without a U, r²SCAN+rVV10 can turn an insulating sulfide or selenide with moments into a metal, as r²SCAN did GaV₄S₈ in our tests, though most such metals had no gap in HSE06 either."], "caution": "Some of these results are doubtful; see the notes after them.", "values": {"magnetic_order": "ferromagnetic", "kind_of_order_is_decided_in_this_method": false, "net_moment_μB_per_formula_unit": 3.02, "magnetisation_T": 0.24, "site_moments_μB": {"Mn": 3.36, "Te": 0.03, "Se1": -0.08, "Se2": -0.13}, "spin_polarisation_at_fermi_level_percent": 87, "with_spin_orbit": {"sizes_of_spin_moments_μB": {"Mn": 3.37}, "net_spin_moment_μB_per_formula_unit": 3.03}, "without_it_on_the_same_k_points": {"sizes_of_spin_moments_μB": {"Mn": 3.36}, "net_spin_moment_μB_per_formula_unit": 3.02}, "list_of_orders": [{"order": "parallel spins", "energy_meV_per_magnetic_atom": 0}, {"order": "spins opposed in none of the Mn–Mn pairs at 3.73 Å, none at 6.37 Å and all at 6.57 Å", "energy_meV_per_magnetic_atom": 5.9}, {"order": "spins opposed in none of the Mn–Mn pairs at 3.73 Å, half at 6.37 Å and all at 6.57 Å", "energy_meV_per_magnetic_atom": 9.0}, {"order": "spins opposed in none of the Mn–Mn pairs at 3.73 Å, all at 6.37 Å and all at 6.57 Å", "energy_meV_per_magnetic_atom": 13.3}, {"order": "spins opposed in all of the Mn–Mn pairs at 3.73 Å, half at 6.37 Å and none at 6.57 Å", "energy_meV_per_magnetic_atom": 43}]}, "structure": {"cell": {"a": 12.159, "b": 3.732, "c": 6.569, "beta": 100.35}, "sites": [["Mn", "2a", 0, 0, 0], ["Te", "2d", 0, 0.5, 0.5], ["Se", "4i", 0.1311, 0, 0.342], ["Se", "4i", 0.3789, 0, 0.1]], "relaxed_in": "r²SCAN+rVV10", "starting_structure": "a calculated one from the Open Quantum Materials Database"}, "ground_state": {"method": "r²SCAN+rVV10", "program": "dft", "energy_above_hull_meV_per_atom": 52}, "notes_on_the_results": {"notes": ["By their coarse meshes of k-points, the list's energies can be several meV off.", "The crystal's relaxation began in space group P-1 with 6 atoms in the primitive cell, and ended within 0.03 Å of the higher symmetry of space group C2/m.", "The magnetic order is undecided, since the lowest states are too close to rank with confidence. One of them has opposed spins and no net moment, and the values are for another.", "This is the lowest state found from eight collinear starts. The list's distances and energies, per Mn, are from rougher runs with fewer k-points, on the structure relaxed from parallel spins. With the two compared states relaxed and with the full k-points, the best other state lies 0.7 meV per Mn higher. The list leaves out further states, from +27 up.", "It isn't a half-metal: the minority spin has a gap of 0.55 eV, but the Fermi level lies 0.22 eV below it."]}}